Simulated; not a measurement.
{"formula": "La3Co4Ga4", "space_group": "I-43m", "property": "magnetic moments under pressure", "method": {"name": "r²SCAN, from cells of slightly less and more volume with the shape and atoms relaxed, at 0 K", "program": "dft", "known_error": "In our tests of r²SCAN on three strongly magnetic metals, the net moment's fall with pressure was within 12% of the measured one in two of them, but three times too small in YFe₂, and in 29 crystals whose d ln m/d ln V was 1 or more, another meta-GGA found no magnetic order in half, and typically differed by a factor of two in the rest."}, "notes": ["The remaining notes are on the crystal's structure and ground state.", "r²SCAN puts the magnetic metals Cr, Fe and Co too low in energy beside many of their compounds, so one that has been made can seem unstable, most of all where that element is among its competing phases.", "r²SCAN can give a metal moments that are too large, or that the real one lacks, and can choose the wrong order."], "caution": "The crystal's structure or ground state is in some doubt; see the notes after the results.", "values": {"log_moment_slope_with_log_volume": 2.93, "hydrostatic_bulk_modulus_GPa": 77.9}, "structure": {"cell": {"a": 7.493}, "sites": [["La", "6b", 0, 0.5, 0.5], ["Co", "8c", 0.118, 0.118, 0.118], ["Ga", "8c", 0.3015, 0.3015, 0.3015]], "relaxed_in": "r²SCAN", "starting_structure": "a calculated one from the Alexandria database"}, "ground_state": {"method": "r²SCAN", "program": "dft", "energy_above_hull_meV_per_atom": 81, "magnetic_order": "antiferromagnetic"}, "notes_on_the_results": {"notes": ["With 2% less and more volume (steps of 0.02 in ln V), and the shape and atoms relaxed, in the same magnetic order, the pressure changes by +1.62 and −1.50 GPa, which is a bulk modulus of 77.9 GPa.", "The integral of the spin density's size, which is 0.57 μB per atom, changes by −6.22% when squeezed and by +5.50% when stretched, so d ln m/d ln V is 2.93.", "The remaining notes are on the crystal's structure and ground state.", "In its magnetic order, a distortion strains the crystal by up to 1.5% and shifts atoms by up to 0.06 Å, which is averaged out in the structure that is given."]}, "run_times": {"this_property": ["r²SCAN relaxation in a fixed cell, 6 runs (22 atoms, 240 k-points, spin-polarised): from 2.3 min (1 step) to 3.3 min (5 steps) on 16 vCPUs, summing to 16 min."]}}